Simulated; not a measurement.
{"formula": "K2Ca4USi4O16", "space_group": "P-1", "property": "large polarons", "method": {"name": "r²SCAN, by Fröhlich's model and Feynman's solution of it, from the band masses, the Born charges and the vibrations at Γ", "program": "dft", "known_error": "In our tests on six simple semiconductors and halides, the electrons' coupling lay within 20% of the value that follows from measurements in five (listed by Devreese, arXiv:cond-mat/0004497) and was half of it in CuCl (whose measured phonon we took from memory), and holes, edges of d or f bands and compounds of Pb, Bi or Po weren't tested."}, "notes": ["Spin–orbit coupling is left out. Where an edge is made of the levels of U, other than s levels, it can change that carrier's mass severalfold, and the other values change with the mass.", "Masses are in electron masses, at the polar phonons' energy from each band edge, and α is the Fröhlich coupling. The model leaves out short-range forces, which can trap a carrier whatever its α.", "Here k is in the reciprocal vectors of the cell that is given.", "The remaining notes are on the crystal's structure and ground state.", "Where empty 5f levels set the gap, that in r²SCAN can be far narrower than a hybrid functional's, and we haven't tested it against measurement.", "With spin–orbit coupling a gap in r²SCAN is usually too narrow, so it needn't be nearer the real one than the gap without."], "structure": {"cell": {"a": 6.644, "b": 6.693, "c": 9.689, "alpha": 98.32, "beta": 93.77, "gamma": 112.22}, "sites": [["K", "2i", 0.3287, 0.6811, 0.9578], ["Ca", "2i", 0.2257, 0.9676, 0.3878], ["Ca", "2i", 0.2592, 0.5148, 0.5725], ["U", "1a", 0, 0, 0], ["Si", "2i", 0.2445, 0.4787, 0.2648], ["Si", "2i", 0.3268, 0.0827, 0.7116], ["O", "2i", 0.0797, 0.5533, 0.3545], ["O", "2i", 0.1433, 0.3491, 0.1043], ["O", "2i", 0.1608, 0.9293, 0.1354], ["O", "2i", 0.1625, 0.155, 0.6202], ["O", "2i", 0.257, 0.0207, 0.8631], ["O", "2i", 0.3527, 0.3564, 0.3605], ["O", "2i", 0.3748, 0.8942, 0.6125], ["O", "2i", 0.439, 0.7046, 0.2384]], "relaxed_in": "r²SCAN", "starting_structure": "a measured one from the Crystallography Open Database"}, "values": {"electron_frohlich_coupling": 58.7, "electron_polaron_binding_meV": null, "electron_polaron_mass_m_e": null, "hole_frohlich_coupling": 6.72, "hole_polaron_binding_meV": null, "hole_polaron_mass_m_e": null, "mean_longitudinal_polar_phonon_meV": 54}, "ground_state": {"method": "r²SCAN", "program": "dft", "energy_above_hull_meV_per_atom": 3, "magnetic_order": "none"}, "notes_on_the_results": {"notes": ["ε∞ is 2.85 and ε₀ is 8.78, and 1/ε∞ − 1/ε₀, as a mean over directions, is 0.236. The longitudinal polar modes that screen most lie between 20 and 129 meV. One mean stands for them only roughly.", "Electrons, at the zone-boundary point k = (0, 0, 0.5): the conductivity mass is 3300, and α uses ⟨√m⟩² = 220. Summed over the polar modes, α is 58.73, and with a mean phonon of 55 meV the length √(ħ/2mω) is 0.6 Å. The polaron is bound by 20200 meV, and its mass is 910000000. With the band's anisotropy, the coupling adds to the polaron's mass, to first order, as α = 68.45 would in a round band. By direction and band, the masses run from about 110 to 430 or more, so one mass stands for them only roughly. The polaron's binding and mass count as no value, since so strongly coupled a carrier may well trap itself and hop, which a large polaron's model doesn't describe. Many carriers would lie further from the edge than the band was followed, so the conductivity mass and the polaron's mass are rough.", "Holes, at Γ: the conductivity mass is 2.3, and α uses ⟨√m⟩² = 2.8. Summed over the polar modes, α is 6.72, and with a mean phonon of 54 meV the length √(ħ/2mω) is 5.0 Å. The polaron is bound by 418 meV, and its mass is 46. With the band's anisotropy, the coupling adds to the polaron's mass, to first order, as α = 9.27 would in a round band. By direction and band, the masses run from about 0.91 to 9.0 or more, so one mass stands for them only roughly. The polaron's binding and mass count as no value, since so strongly coupled a carrier may well trap itself and hop, which a large polaron's model doesn't describe.", "Each band within 0.12 eV of an edge is calculated out to 0.4 Å⁻¹ from it, and interpolated smoothly between the calculated directions. The conductivity mass is from the carriers' mean squared speed in those bands, by Boltzmann's weights. Their kT is set to two fifths of the phonons' energy, so that a parabolic band's current would be carried at that energy.", "For the coupling and the range of masses, a band is taken as a parabola in each direction, which understates α and the polaron's mass where it flattens further out. Where it doesn't reach the phonons' energy, the parabola is fitted where it comes nearest to that, and is rough. In the coupling, a split-off band counts by its Boltzmann factor at 300 K, or is left out if it's over 0.04 eV away and flat in some direction. A polaron's mass is the conductivity mass times the factor that Feynman's whole solution gives for the ellipsoid that best fits its band."]}, "run_times": {"this_property": ["r²SCAN DFPT Γ-point phonons, permittivity and Born charges with their ground state (27 atoms, 48 k-points, 4×4×4 k-mesh for the field's response in a reduced basis): 44 min on 16 vCPUs (AMD EPYC).", "r²SCAN single point with band energies, 2 runs (27 atoms, 24 k-points, bands at 189 k-points): 23 to 27 s each on 16 vCPUs (Intel Xeon).", "Together these used 12 vCPU-hours."]}}